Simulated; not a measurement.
{"formula": "Y3Pd2Ag2", "space_group": "Cmmm", "property": "relaxed structure and formation energy", "method": {"name": "r²SCAN", "program": "dft", "known_error": "On alloys and other crystals with few anions or none in our tests, it missed measured formation enthalpies by 0.05 eV per atom and volumes by 1.5% on average. Its competing phases and elements may have used any of our builds. Put on one zero, their energies agreed within 0.13 meV per atom in nine of ten, but about one magnetic run in fifty ended in another state."}, "notes": ["A learned potential took the relaxation's first steps, and DFT finished it. No distortion of lower symmetry was looked for, except any that an order of spins or orbitals brings, so the crystal may be unstable against one.", "The hull is built from a list of measured and predicted phases of these elements, in the same method. Most of those were relaxed by a learned potential and then loosely by DFT, which in a few left the potential's cell as it was.", "In our tests the cohesive energies of 22 transition metals missed by 0.4 eV per atom on average, and a compound carries its elements' errors in proportion.", "The states at the Fermi level are averaged over about 0.1 eV.", "A label such as Y1 counts that element's sites, in the structure's order.", "The formation energy is relative to hcp Y (ferromagnetic in r²SCAN, unlike the real metal; the moments lower that metal by about 40 meV per Y atom), fcc Pd (ferromagnetic in r²SCAN, unlike the real metal; the moments lower that metal by about 10 meV per Pd atom) and fcc Ag.", "Our list of phases has no other structure of this formula, so none was compared."], "values": {"formation_energy_eV_per_atom": -0.574, "energy_above_hull_meV_per_atom": 88, "cohesive_energy_eV_per_atom": 4.33, "band_gap_eV": 0.0, "states_at_fermi_level_per_eV_per_atom": 0.61, "unenhanced_sommerfeld_coefficient_mJ_per_K2_per_mol_of_atoms": 1.45, "density_g_per_cm3": 7.4, "volume_Å3_per_atom": 22.28, "magnetic_order": "none", "dimensions_of_bonding": 3, "is_polar": false, "nearest_neighbours_Å": {"Pd–Pd": 2.7, "Y–Pd": 2.84, "Pd–Ag": 2.85, "Y–Ag": 3.14}, "neighbours": {"Y1": "8 Ag at 3.14 Å and 4 Y (2 at 3.57 and 2 at 3.67 Å)", "Y2": "6 Pd (4 at 2.84 and 2 at 3.26 Å), 4 Ag at 3.35 Å and 3 Y (1 at 3.57 and 2 at 3.67 Å)", "Pd": "2 Pd at 2.70 Å, 6 Y (4 at 2.84 and 2 at 3.26 Å) and 1 Ag at 2.85 Å", "Ag": "1 Pd at 2.85 Å, 8 Y (4 at 3.14 and 4 at 3.35 Å) and 3 Ag (1 at 3.19 and 2 at 3.67 Å)"}, "lowest_mixture_of_other_formulas": [{"formula": "YPd", "space_group": "Cmcm", "share_of_atoms": 0.571, "formation_energy_eV_per_atom": -0.921, "structure_is_from": "the Materials Project"}, {"formula": "YAg2", "space_group": "I4/mmm", "share_of_atoms": 0.429, "formation_energy_eV_per_atom": -0.315, "structure_is_from": "the Materials Project"}], "energy_above_that_mixture_meV_per_atom": 88}, "structure": {"cell": {"a": 3.969, "b": 21.418, "c": 3.669}, "sites": [["Y", "2a", 0, 0, 0], ["Y", "4i", 0, 0.1667, 0], ["Pd", "4j", 0, 0.2928, 0.5], ["Ag", "4j", 0, 0.4256, 0.5]], "relaxed_in": "r²SCAN", "before_relaxation": {"source": "a calculated one from the Alexandria database", "space_group": "Cmmm", "cell": {"a": 4.002, "b": 21.601, "c": 3.686}, "sites": [["Y", "2a", 0, 0, 0], ["Y", "4i", 0, 0.1668, 0], ["Pd", "4j", 0, 0.2926, 0.5], ["Ag", "4j", 0, 0.4257, 0.5]]}}, "notes_on_the_results": {"notes": ["No lower state came from starting with parallel spins."]}, "run_times": {"relaxation_and_ground_state": ["The learned potential PET-MAD, first guess at the structure, which DFT may not use (7 atoms): 12 s on 4 vCPUs (AMD EPYC).", "r²SCAN single point, 5 runs (7 atoms): from 10 s (200 k-points, light settings) to 28 s (200 k-points, spin-polarised, light settings) on 4 vCPUs (Intel Xeon), summing to 1.7 min.", "r²SCAN relaxation, 2 runs (7 atoms): 11 s (640 k-points, 6 steps) and 13 s (270 k-points, 7 steps) on 16 vCPUs.", "r²SCAN single point with band energies (7 atoms, 288 k-points, bands at 239 k-points): 13 s on 16 vCPUs (Intel Xeon).", "Together these used 17 vCPU-minutes."]}}